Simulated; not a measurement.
{"formula": "La15Y4In", "space_group": "P4/mmm", "property": "Bader charges", "method": {"name": "r²SCAN, with Bader's analysis of the density", "program": "our DFT code", "known_error": "In our tests on over 100 crystals, our DFT code's and VASP's mean charges of an element differed by 0.01 e in the median, and by about 0.3 e at most, in perchlorates, where our DFT code's match a calculation with all the electrons."}, "notes": ["Sites are numbered by element in the order of the structure's list, and are given only where an element's atoms differ by 0.05 e or more.", "A Bader charge is not an oxidation state: in a salt it's usually smaller, and in an alloy it also counts how the atoms share the space.", "Our own script averages the atoms' charges, and gives any maximum of the density on a bond between two like atoms of a non-metal or metalloid to those atoms.", "The remaining notes are on the crystal's structure and ground state.", "r²SCAN can give a metal moments that are too large, or that the real one lacks, and can choose the wrong order."], "caution": "Some of these results are doubtful; see the notes after them.", "structure": {"cell": {"a": 5.265, "c": 26.111}, "sites": [["La", "1a", 0, 0, 0], ["La", "2e", 0, 0.5, 0.5], ["La", "2g", 0, 0, 0.1976], ["La", "2g", 0, 0, 0.3991], ["La", "4i", 0, 0.5, 0.0963], ["La", "4i", 0, 0.5, 0.2984], ["Y", "2h", 0.5, 0.5, 0.1994], ["Y", "2h", 0.5, 0.5, 0.3994], ["In", "1c", 0.5, 0.5, 0]], "relaxed_in": "r²SCAN", "starting_structure": "a calculated one from the Alexandria database"}, "values": {"mean_charges_e": null}, "ground_state": {"method": "r²SCAN", "program": "our DFT code", "energy_above_hull_meV_per_atom": 15, "magnetic_order": "antiferromagnetic"}, "notes_on_the_results": {"notes": ["A run for this analysis departs from the ground state's: a moment differs by 0.40 μB. So one of the two isn't converged, or they are in different states. For that reason its figures, which follow, don't count as the crystal's values.", "Bader charges, in e, as each element's mean: La +0.08, Y +0.12 and In −1.66.", "The density has maxima away from the nuclei, whose 0.02 electrons per formula unit belong to no atom.", "Where an element's atoms differ, their charges by site are: La1 +0.42, La2 −0.05, La3 −0.02, La4 −0.03, La5 +0.31, La6 −0.07, Y1 +0.10 and Y2 +0.15.", "The atoms' regions have mean volumes, in Å³, of: La 36.5, Y 33.3 and In 43.2."]}, "run_times": {"this_property": ["Our DFT code, r²SCAN single point with Bader charges, 2 runs (40 atoms, 162 k-points, spin-polarised): 22 to 36 min each on 16 vCPUs (Intel Xeon)."]}}